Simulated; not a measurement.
{"formula": "SrPO3F", "space_group": "P2_1/c", "property": "orbital make-up of the electronic states", "method": {"name": "r²SCAN, with Löwdin's projections of the states", "program": "our DFT code", "known_error": "In our tests on 61 crystals, our DFT code and VASP agreed within 0.05 eV on a centre and 1 point on a share nine times in ten, but another choice of orbitals often changes a share by 10 to 60% of itself, and typically moves a centre by 0.1 eV, or by 0.3 for an early metal's d and 0.7 for a metal's p."}, "notes": ["Our DFT code projects the states on free atoms' orbitals, made orthogonal by Löwdin's method, and our own script averages over energy, so counts and shares are approximate.", "A shell's centre is the mean energy of the middle 80% of its filled states, over all its element's atoms, and its marks are the means around their 10% and 90% points. Its count includes its share of the bonds, so a formally empty shell has one too.", "What a shell has below the lowest energy that is counted, as in the 2s bands of N, O and F, is left out, so its count can be short.", "Energies are from the valence-band top, and states are counted down to −12 eV. A shell may have gaps between its marks, so its centre is a mean and needn't be a level. Weight in a distant band can pull a mark far out, and the centre too.", "The shares of the highest filled and the lowest empty state are means over any states that are degenerate with them. Those within 0.3 eV can differ, since a flatter band nearby can outweigh that state.", "The empty d shell of Sr is projected on for the shares, and not for the counts.", "The d shell of Sr is wide enough to take in part of the neighbours' states, so its weight in the filled states can be too high.", "The remaining notes are on the crystal's structure and ground state.", "The gap in r²SCAN is typically 20 to 30% too narrow, by our tests."], "caution": "Some of these results are doubtful; see the notes after them.", "structure": {"cell": {"a": 6.707, "b": 7.118, "c": 8.724, "beta": 128.26}, "sites": [["Sr", "4e", 0.1651, 0.1376, 0.271], ["P", "4e", 0.2839, 0.6451, 0.1799], ["O", "4e", 0.1152, 0.6831, 0.6172], ["O", "4e", 0.1985, 0.0136, 0.741], ["O", "4e", 0.3529, 0.5994, 0.0494], ["F", "4e", 0.4419, 0.2042, 0.1224]], "relaxed_in": "r²SCAN", "starting_structure": "a calculated one from the Materials Cloud three-dimensional crystals database, as copied in the data set Massive Atomic Diversity"}, "values": {"filled_shells": {"P 3p": {"electrons_per_atom": 1.1, "centre_eV": -4.49, "lower_mark_eV": -6.9, "upper_mark_eV": -2.0}, "O 2p": {"electrons_per_atom": 5.1, "centre_eV": -2.11, "lower_mark_eV": -5.1, "upper_mark_eV": -0.3}, "F 2p": {"electrons_per_atom": 5.6, "centre_eV": -5.19, "lower_mark_eV": -8.1, "upper_mark_eV": -2.7}}, "shares_within_0.3_eV_of_the_valence_band_top_percent": {"O 2p": 96, "Sr 4d": 2, "the rest": 1}, "shares_within_0.3_eV_of_the_conduction_band_bottom_percent": {"O 2p": 3, "Sr 4d": 2, "F 2p": 1, "the rest": 95}, "shares_of_the_highest_filled_state_percent": {"O 2p": 98, "Sr 4d": 1, "the rest": 1}, "shares_of_the_lowest_empty_state_percent": {"O 2p": 1, "Sr 4d": 1, "the rest": 97}}, "ground_state": {"method": "r²SCAN", "program": "our DFT code", "energy_above_hull_meV_per_atom": 0, "magnetic_order": "none"}, "notes_on_the_results": {"notes": ["The rest of the states lies in shells that aren't named, such as most elements' outer s, or in no orbital, as between the atoms. At the conduction-band bottom it is so large that the named shells are a poor description. Most metals' empty p shells aren't projected on, so their neighbours' counts and shares take in part of that weight."]}, "run_times": {"this_property": ["Our DFT code, r²SCAN single point with density of states, 2 runs (24 atoms, 4×4×4 k-mesh, 576-point k-mesh for the density of states): 32 to 43 s each on 16 vCPUs (AMD EPYC).", "Of these, the runs added for the analysis of the shells (methods run: r²SCAN) used 8.5 vCPU-minutes.", "Of these, the runs added for the analysis of the band edges (methods run: r²SCAN) used 11 vCPU-minutes.", "A calculation may also rest on runs that weren't added for it."]}}